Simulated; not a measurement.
{"formula": "NaTl3Ce2S6", "space_group": "C2/m", "property": "band gap", "method": {"name": "HSE06, without phonons or spin–orbit coupling, but for the values that name the coupling", "program": "dft", "known_error": "In our three tests on gaps that end in an empty f level, HSE06 without spin–orbit coupling lay 0 to 1.1 eV above the measured optical gap."}, "notes": ["The change that spin–orbit coupling makes to the gap is from HSE06 made self-consistent with it.", "Coordinates of k are in the reciprocal axes of the conventional cell.", "The remaining notes are on the crystal's structure and ground state.", "r²SCAN leaves the 4f electron of trivalent Ce at the Fermi level, which can make an insulator a metal. A partly filled 4f shell has several states in r²SCAN, and a calculation can end in one that is up to 0.1 eV per atom above the lowest."], "caution": "The crystal's structure or ground state is in some doubt; see the notes after the results.", "values": {"band_gap_eV": 1.51, "gap_type": "direct", "valence_top_at": "zone-boundary point k = (0, 0, 0.5)", "conduction_bottom_at": "zone-boundary point k = (0, 0, 0.5)", "least_direct_gap_eV": 1.51, "band_gap_with_spin_orbit_eV": 1.4, "least_direct_gap_with_spin_orbit_eV": 1.4}, "structure": {"cell": {"a": 7.071, "b": 12.219, "c": 7.695, "beta": 107.37}, "sites": [["Na", "2a", 0, 0, 0], ["Tl", "2d", 0, 0.5, 0.5], ["Tl", "4h", 0, 0.1576, 0.5], ["Ce", "4g", 0, 0.3326, 0], ["S", "4i", 0.2889, 0, 0.8033], ["S", "8j", 0.2485, 0.1793, 0.2096]], "relaxed_in": "r²SCAN+rVV10", "starting_structure": "a calculated one from the Alexandria database"}, "ground_state": {"method": "r²SCAN+rVV10", "program": "dft", "energy_above_hull_meV_per_atom": 12, "band_gap_eV": 0.86, "band_gap_with_spin_orbit_eV": 0.77, "magnetic_order": "none"}, "notes_on_the_results": {"notes": ["The remaining notes are on the crystal's structure and ground state.", "Its Ce comes out tetravalent, with no moment, which is doubtful in a compound without N, O, F or Cl: in our tests Ce was trivalent in all 30 such compounds that had a gap and a measured structure, though most of their formulas ask for that. So the real crystal, if it exists, may have moments on Ce, and then a narrower gap or none, whatever the method's usual error."]}, "run_times": {"this_property": ["HSE06 single point with band energies (12 atoms, 48 k-points, bands at 5 k-points): 93 s on 16 vCPUs (AMD EPYC).", "HSE06 single point (12 atoms, 18 k-points): 27 s on 16 vCPUs (AMD EPYC).", "HSE06+SOC single point (12 atoms, 18 k-points): 6.8 min on 16 vCPUs (AMD EPYC).", "Together these used 2.4 vCPU-hours."]}}